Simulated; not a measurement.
{"step": "Al(CH3)2* + MoO2I2* → Al(CH3)2I* + MoO2I*", "face": "Mo(321)", "about": "Part of a network of reactions for the thermal atomic layer deposition of Mo on itself. The slab was cut from the crystal at rev-vdW-DF2's lattice (a = 3.149 Å), and is 8.2 Å thick, with its lowest 45% of atoms held. It has narrow (110) terraces, between close-packed steps. In rev-vdW-DF2's tests of this slab with Cl, CO and an adatom, a finer k-mesh than the energies' moved an energy of adsorption by up to 0.02 eV (0.9%), a wider cell (where the site was the same) by 0.010 eV (0.5%), and more held layers by 0.007 eV (0.4%), where the percentages are of those energies' mean size.", "method": "Plane-wave PAW DFT in our DFT code. rev-vdW-DF2 made the structures and vibrations, from starts that learned potentials proposed, and r²SCAN+rVV10, optB88-vdW and RPBE are single points on those structures. optB88-vdW is close kin to rev-vdW-DF2, so their agreement shows little, and RPBE has no dispersion, so it binds large fragments too weakly. A star marks what is adsorbed. Each fragment is alone in its cell on a clean face, where a film that grows is crowded and rough. Energies are electronic, with no zero-point energy unless they say so. The slab is Mo66, with its lowest 30 atoms held, in a cell of 1.11 nm² by 25 Å, with a dipole correction. Its k-mesh is 2×2 shifted for structures and 3×3 for energies, which are extrapolated from a Gaussian smearing of 0.2 eV. Each energy had a search for lower electronic states. rev-vdW-DF2's also tested for a magnet, and the other methods have spin only where it found one. Wavenumbers are with the slab held still, so by the reduced mass the stretch of a bond to one of its atoms is too low, by up to about half where that atom is much the lighter. Reactants and products are each at their lowest found, and apart, from runs that aren't among those timed here. For a metal complex that any cycle doses, a whole silane, H2, O2, O3 and N2O, that is only among the forms in which it lands from the gas. Atoms count as bonded within 1.22 times the sum of their covalent radii plus 0.1 Å, and hollows of different stacking aren't told apart.", "search": "The learned potential PET-MAD began 18 scans and 40 guesses with the bonds half made, and refined the lowest, which it also tried at 24 other places. Another learned potential climbed from 32 copies of the lowest tops. DFT tried 1 of the lowest paths, and a lower one may exist. Moves between sites and conformers are taken to be faster than the step. One calculator jumped between all these structures, which is the likely cause of any warning on its trajectory's energy.", "known_errors": ["Against 15 barriers of small molecules on Ru, Rh, Ir and NiAl, derived from measurements (three are those of functionals that match molecular beams, one of them RPBE), the mean absolute error was 0.41 eV (46% of the mean size) in rev-vdW-DF2, 0.50 (55%) in r²SCAN+rVV10, 0.35 (39%) in optB88-vdW and 0.16 (18%) in RPBE. On average rev-vdW-DF2 put the 7 from the gas 0.56 eV (77%) too low, the 5 splittings on the surface 0.29 eV (31%) too low and the 3 recombinations 0.28 eV (22%) too high. In rev-vdW-DF2, 29 differences between them of over 0.2 eV (0.87 on average) were 58% off, and 86% had the right sign. So rev-vdW-DF2 missed our pass mark (0.2 eV and 25%, with differences under 50% off and 85% right in sign). RPBE met it. Trends between faces are barely tested. No measured case had a halogen, a precursor or a large ligand, or was on Mo or a silicide.", "In all 26 whole reactions that were checked against tabulated enthalpies (of metal halides, carbonyls and RuO₄), all four methods put the way from the gaseous precursor to the film too far uphill, by a mean 1.6 to 1.9 eV a molecule (47% to 57% of the mean size). Their spread doesn't show this error, and how it's shared among the steps is unknown.", "A random 162 steps were searched again on PET-MAD alone, about three times as hard and from another seed. In rev-vdW-DF2 its top was over 0.1 eV lower (about 14% of a typical barrier) in 24, and that much higher in 11. Only 10 of the lower ones were converged saddles that lead to the products, and those were at most 0.5 eV lower.", "As a test of the program alone, VASP made r²SCAN+rVV10 single points on the same structures for 1099 steps of smaller fragments without spin. Its barriers differed from our DFT code's by a mean 0.004 eV (0.6% of their mean size), and by at most 0.03."], "outcome": "On the lowest proposed path DFT couldn't converge this step's saddle, so the barrier is only an estimate, which may be too high or too low. The top is no stationary point: DFT relaxed it with its reacting coordinates held where PET-MAD's path was highest, and with springs on any other bond within the adsorbate that was about to part. ", "reaction_energy_eV": {"rev-vdW-DF2": 0.47, "r²SCAN+rVV10": 0.48, "optB88-vdW": 0.43, "RPBE": 0.62, "range": "0.19 eV, 38% of their mean size (0.05 eV without RPBE)", "signs": "agree"}, "in_rev-vdW-DF2": {"apart": {"Al(CH3)2*": "Al to 6 Mo; C to 1 Mo", "MoO2I2*": "Mo to 6 Mo; I to 1 Mo; I to 3 Mo; O to 3 Mo; O to 2 Mo", "Al(CH3)2I*": "Al to 5 Mo; C to 1 Mo; I to 2 Mo", "MoO2I*": "Mo to 5 Mo; I to 3 Mo; O to 2 Mo; O to 3 Mo"}, "at_the_top": {"bonds_to_the_slab_Å": {"Al1–Mo(s)": [2.65, 2.75, 2.79, 3.11, 3.23], "Mo10–Mo(s)": [2.51, 2.52, 2.76, 2.77, 3.2, 3.27], "I11–Mo(s)": [2.79, 2.89], "I12–Mo(s)": [2.77, 2.9], "O13–Mo(s)": [2.05, 2.13, 2.22], "O14–Mo(s)": [1.97, 2.22]}, "own_bonds_Å": {"Al1–C2": 2.02, "Al1–C6": 2.01, "Mo10–I12": 3.27, "Mo10–O13": 2.08, "Mo10–O14": 2.02}, "bader_charge_e": -2.2, "bader_charges_e": {"Al1": 1.63, "C2": -0.72, "C6": -0.73, "Mo10": 0.7, "I11": -0.45, "I12": -0.4, "O13": -1.13, "O14": -1.08}, "work_function_eV": {"clean": 4.45, "with_it": 4.38}, "d_band_centre_of_the_bonded_atoms_when_clean_eV": -0.19, "largest_move_of_a_slab_atom_Å": 0.18, "structure_Å": "Al1 0.00 0.00 1.02; C2 -0.52 1.73 1.92; H3 0.17 1.89 2.77; H4 -1.56 1.63 2.28; H5 -0.54 2.72 1.38; C6 1.66 -0.76 1.87; H7 1.50 -1.82 2.13; H8 2.64 -0.79 1.33; H9 1.86 -0.17 2.79; Mo10 -3.65 -6.45 0.77; I11 -2.35 -2.56 2.41; I12 -3.17 -9.21 2.45; O13 -1.69 -6.96 0.33; O14 -5.44 -6.97 1.53; Mo(s) -0.76 -0.32 -1.50; Mo(s) 2.23 0.20 -0.65; Mo(s) 0.19 2.17 -0.67; Mo(s) -2.75 -1.10 0.06; Mo(s) -0.74 -2.99 0.05; Mo(s) -2.71 -7.86 -1.42; Mo(s) -4.71 -5.92 -1.45; Mo(s) -3.76 -3.51 -0.67; Mo(s) -1.69 -5.20 -0.73; Mo(s) -4.82 -8.59 0.14; Mo(s) -6.79 -6.62 0.14; Mo(s) -2.69 -10.52 0.06; Mo(s) 0.17 -7.22 -0.68"}}, "notes": ["In rev-vdW-DF2, r²SCAN+rVV10, optB88-vdW, RPBE the top lies below the reactants or the products, so the barrier is only the rise to the higher of those."], "run_times": ["a search for a fragment's poses with the learned potential PET-MAD (75 atoms): 418 s on 16 vCPUs (AMD EPYC).", "a search for a step's saddles with the learned potential PET-MAD (80 atoms): 1,124 s on 16 vCPUs (Intel Xeon).", "rev-vdW-DF2 search for a saddle and its ends in our DFT code, with the learned potential PET-MAD choosing the steps (80 atoms): 2,562 s on 16 vCPUs (AMD EPYC).", "rev-vdW-DF2 relaxation of a slab in our DFT code (66 atoms): 29 s on 16 vCPUs (AMD EPYC).", "rev-vdW-DF2 single point on a slab in our DFT code, with a search for lower electronic states, 3 runs (66 to 80 atoms): 16 to 499 s each on 16 vCPUs (AMD EPYC, Intel Xeon).", "r²SCAN+rVV10 single point on a slab in our DFT code, with a search for lower electronic states, 2 runs (66 to 80 atoms): 117 to 195 s each on 16 vCPUs (AMD EPYC).", "optB88-vdW single point on a slab in our DFT code, with a search for lower electronic states, 2 runs (66 to 80 atoms): 36 to 58 s each on 16 vCPUs (AMD EPYC).", "RPBE single point on a slab in our DFT code, with a search for lower electronic states, 2 runs (66 to 80 atoms): 34 to 70 s each on 16 vCPUs (AMD EPYC).", "searches for saddles and their ends with a learned potential, and not DFT (80 atoms): 33 s on one shared H100.", "rev-vdW-DF2 force constants of an adsorbate by finite differences in our DFT code, 3 runs (80 atoms): 393 to 766 s each on 16 vCPUs (AMD EPYC, Intel Xeon)."]}